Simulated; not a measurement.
{"formula": "CsYCdSe3", "space_group": "Cmcm", "property": "point defect", "of": {"defect": "Ba on Cs's site"}, "method": {"name": "HSE06 supercell at one k-point, with the atoms held where r²SCAN+rVV10 left them after a search in PBEsol, and corrected for its size", "program": "VASP 6.6.1, with our DFT code for the band gap and the permittivities, and pydefect 0.10.1 for the correction"}, "notes": ["Charges from +1 to −1 were calculated, in a supercell of 48 atoms whose images lie 10.2 Å apart. There, at one mean-value k-point, away from Γ, VASP relaxed eleven defect structures with PBEsol, and then, with r²SCAN+rVV10, the best at each charge that the defect held. A relaxation stops, often at its first step in the second functional, once it is predicted to gain under 4 meV more in the first or 8 meV in the second, and that gain is counted. One that runs out of steps may have up to 50 meV left. The size correction (after Kumagai and Oba) uses a static permittivity of 7.0 to 13.3 by axis.", "This Ba has its usual valence at a charge of +1, so at −1 the last electrons may be trapped on the host's atoms beside it. Only the nearest neighbours are listed, so longer bonds may be left out.", "The remaining notes are on the crystal's structure and ground state.", "The gap in r²SCAN+rVV10 is typically 20 to 30% too narrow, by our tests."], "caution": "Some of these results are doubtful; see the notes after them.", "structure": {"cell": {"a": 4.247, "b": 15.82, "c": 11.094}, "sites": [["Cs", "4c", 0, 0.2571, 0.25], ["Y", "4a", 0, 0, 0], ["Cd", "4c", 0, 0.5431, 0.25], ["Se", "4c", 0, 0.9407, 0.25], ["Se", "8f", 0, 0.379, 0.5444]], "relaxed_in": "r²SCAN+rVV10", "starting_structure": "a measured one from the Crystallography Open Database"}, "values": {"host_band_gap_eV": 3.14, "stable_charges": null, "transition_levels": [{"charges": "+1/-1", "above_valence_band_eV": null, "below_conduction_band_eV": null}]}, "ground_state": {"method": "r²SCAN+rVV10", "program": "our DFT code", "energy_above_hull_meV_per_atom": 0, "magnetic_order": "none"}, "notes_on_the_results": {"notes": ["VASP then ran HSE06 on four of the defect's structures and on the perfect cell, with the atoms held. Those are the states that were stable in r²SCAN or might become so, and the hybrid hasn't tested any other charge. The valence-band top is the perfect cell's highest level, moved by r²SCAN's step from its k-point to the true top, and the gap of 3.1 eV is HSE06's by our DFT code.", "As the Fermi level rises through the gap, the defect's charge seems to go from +1 to −1. (+1/−1) isn't settled: at a charge of 0, the study in r²SCAN, with self-interaction taken out, traps its electron, and the hybrid binds it less than that study does, and by under 0.6 eV if at all, on a structure from that study. Whatever that state's energy, the charges +1 and −1 cross 2.86 eV above the valence-band top and 0.28 eV below the conduction-band bottom, so the donor level is at least that deep. The charge of −1 may not be stable at all, since the state at a charge of 0 may lie lower.", "Counting from the valence-band top, the study from r²SCAN+rVV10's energies, in the same gap, has (+1/−1) at 2.75 eV.", "At a charge of +1, it has 8 Se at 3.51 to 3.80 Å, 2 Cd at 3.95 to 4.04 Å and 2 Cs at 4.36 to 4.40 Å, where Cs had 8 Se at 3.60 to 3.79 Å, 2 Cd at 4.00 Å and 2 Cs at 4.25 Å. At a charge of −1, it has 8 Se at 3.14 to 3.84 Å, 2 Cd at 3.98 to 4.05 Å and 2 Cs at 4.35 to 4.40 Å, where Cs had 8 Se at 3.60 to 3.79 Å, 2 Cd at 4.00 Å and 2 Cs at 4.25 Å, and one Se atom has moved 0.9 Å towards the defect's site.", "At a charge of −1 the extra electrons spread widely from each of the search's usual starting structures that settled in PBEsol, whose conduction band lies too low. So four distorted starting structures were relaxed again at a k-point where that band lies 0.27 eV higher. The lowest structure that kept those electrons localised was relaxed in r²SCAN+rVV10 at the usual k-point, and kept them there too.", "These further numbers aren't settled. A state at a charge of 0 isn't counted, since a carrier is bound less than in r²SCAN with its self-interaction taken out. If it is counted, then by HSE06's own states, at +1, 0 and −1, the metastable (+1/0) lies 0.07 eV below the conduction-band bottom. At a charge of 0 another structure lies 0.03 eV lower, but there a carrier has a wide orbital, which in so small a cell gains too much by exchange with itself.", "HSE06 often makes so wide a gap too narrow, by a few tenths of an eV or, in the widest, by over 2 eV, so levels may lie further from one edge or both than is given, and one just inside the true gap may be missed."], "on_the_method": {"known_error": "Twenty donors' levels were 0.13 eV from measured ones on average, but the eight deeper than 0.1 eV were 0.3 off and the worst 1.2."}}, "run_times": {"this_property": ["Our DFT code, r²SCAN single point, 2 runs (12 atoms): 15 s (24 k-points) and 19 s (120 k-points) on 4 vCPUs (AMD EPYC).", "Our DFT code, r²SCAN single point with band energies (12 atoms, 24 k-points, bands at 49 k-points): 9 s on 16 vCPUs (Intel Xeon).", "Our DFT code, r²SCAN single point with band energies (12 atoms, 24 k-points, bands at 8 k-points): 12 s on 4 vCPUs (AMD EPYC).", "Our DFT code, HSE06 single point with band energies (12 atoms, 24 k-points, bands at 1 k-point): 77 s on 16 vCPUs (AMD EPYC).", "Our DFT code, r²SCAN single point with band energies (12 atoms, 81 k-points, bands at 4 k-points): 21 s on 4 vCPUs (Intel Xeon).", "Our DFT code, r²SCAN DFPT Γ-point phonons, permittivity and Born charges with their ground state (12 atoms, 40 k-points, further k-points of its own for the field's response): 59 s on 16 vCPUs (AMD EPYC).", "pydefect, finite-size charge corrections, 19 runs: 1 to 4 s each on 4 vCPUs, summing to 38 s.", "Its runs, timed or not, include those on the perfect crystal, and the semilocal search for the defect's structures."]}}